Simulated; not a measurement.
{"formula": "LiCrGeTe3", "space_group": "P2_1/m", "property": "band gap", "method": {"name": "HSE06, without phonons or spin–orbit coupling, but for the values that name the coupling", "program": "dft", "known_error": "In our tests on 44 magnetic insulators of 3d metals, HSE06 missed the measured gap, mostly an edge of absorption, by 0.7 eV on average, and was usually too wide."}, "notes": ["Whether the gap is direct is judged in the zone of the magnetic cell, which is twice as large as the crystal's primitive cell and folds its bands.", "HSE06 can open a false gap in a magnetic chalcogenide, pnictide or intermetallic compound of V, Cr, Fe, Co or Ni that is really a metal, or make a real gap far too wide: in one of our tests three times the measured one.", "That is with the moments along c, and is only an estimate, since a magnet's band edges may be other states in the two methods.", "The remaining notes are on the crystal's structure and ground state.", "r²SCAN+rVV10 can choose the wrong magnetic order, or give one to a crystal that really has none."], "caution": "The crystal's structure or ground state is in some doubt; see the notes after the results.", "structure": {"cell": {"a": 6.601, "b": 4.03, "c": 11.5, "beta": 99.3}, "sites": [["Li", "2e", 0.0362, 0.25, 0.1496], ["Cr", "2e", 0.5406, 0.25, 0.1539], ["Ge", "2e", 0.3852, 0.25, 0.5525], ["Te", "2e", 0.2607, 0.25, 0.9475], ["Te", "2e", 0.6688, 0.25, 0.7502], ["Te", "2e", 0.8315, 0.25, 0.3608]], "relaxed_in": "r²SCAN+rVV10", "starting_structure": "a calculated one from the Open Quantum Materials Database"}, "values": {"band_gap_eV": 0.75, "gap_type": "indirect", "least_direct_gap_eV": 0.96, "band_gap_with_spin_orbit_eV": 0.61}, "ground_state": {"method": "r²SCAN+rVV10", "program": "dft", "energy_above_hull_meV_per_atom": 39, "band_gap_eV": 0.49, "band_gap_with_spin_orbit_eV": 0.35, "magnetic_order": "antiferromagnetic"}, "notes_on_the_results": {"notes": ["The gap with spin–orbit coupling is HSE06's, less the 0.14 eV that the coupling takes from the gap in r²SCAN+rVV10 on this structure.", "The remaining notes are on the crystal's structure and ground state.", "The ground state's band edges weren't searched for again with spin–orbit coupling, so its gap with that may be too wide."]}, "run_times": {"this_property": ["HSE06 single point with band energies, 2 runs (24 atoms, 18 k-points, bands at 9 k-points, spin-polarised): 2.3 to 2.5 min each on 32 vCPUs (Intel Xeon).", "PBEsol+U single point, 6 runs (24 atoms, 4 k-points, spin-polarised): 9 to 21 s each on 4 vCPUs, summing to 93 s.", "PBEsol+U search for the lowest filling of the orbitals (24 atoms, 4 k-points, spin-polarised, light settings): 12 s on 4 vCPUs (Intel Xeon).", "Together these used 2.6 vCPU-hours."]}}